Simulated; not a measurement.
{"formula": "MgMo2O2(PO4)2", "space_group": "P1", "property": "Bader charges", "method": {"name": "r²SCAN+U (U = 2.7 eV on Mo), with Bader's analysis of the density", "program": "our DFT code", "known_error": "In our tests on over 100 crystals, our DFT code's and VASP's mean charges of an element differed by 0.01 e in the median, and by about 0.3 e at most, in perchlorates, where our DFT code's match a calculation with all the electrons."}, "notes": ["Sites are numbered by element in the order of the structure's list, and are given only where an element's atoms differ by 0.05 e or more.", "A Bader charge is not an oxidation state: in a salt it's usually smaller, and in an alloy it also counts how the atoms share the space.", "Our own script averages the atoms' charges, and gives any maximum of the density on a bond between two like atoms of a non-metal or metalloid to those atoms.", "The remaining notes are on the crystal's structure and ground state.", "The gap in r²SCAN+U may be too narrow, but a U on Mo or W can also open a gap in a crystal that is really a metal.", "r²SCAN+U can choose the wrong magnetic order, or give one to a crystal that really has none."], "caution": "The crystal's structure or ground state is in some doubt; see the notes after the results.", "structure": {"cell": {"a": 5.309, "b": 5.491, "c": 7.296, "alpha": 108.14, "beta": 107.54, "gamma": 96.33}, "sites": [["Mg", "1a", 0, 0, 0], ["Mo", "1a", 0.7391, 0.3769, 0.7316], ["Mo", "1a", 0.7425, 0.4091, 0.2429], ["P", "1a", 0.072, 0.0204, 0.4823], ["P", "1a", 0.419, 0.7615, 0.9899], ["O", "1a", 0.0515, 0.725, 0.3742], ["O", "1a", 0.118, 0.6612, 0.8507], ["O", "1a", 0.3581, 0.1517, 0.6306], ["O", "1a", 0.4219, 0.0565, 0.0945], ["O", "1a", 0.4834, 0.6181, 0.1412], ["O", "1a", 0.6244, 0.7365, 0.8784], ["O", "1a", 0.6802, 0.4415, 0.4735], ["O", "1a", 0.8385, 0.3016, 1.0019], ["O", "1a", 0.8817, 0.0517, 0.6061], ["O", "1a", 0.9902, 0.1339, 0.3049]], "relaxed_in": "r²SCAN+U (U = 2.7 eV on Mo)", "starting_structure": "a calculated one from the Materials Project"}, "values": {"mean_charges_e": {"Mg": 1.78, "Mo": 2.42, "P": 3.89, "O": -1.44}, "charges_of_unlike_sites_e": {"Mo1": 2.21, "Mo2": 2.63, "O1": -1.45, "O2": -1.56, "O3": -1.51, "O4": -1.55, "O5": -1.47, "O6": -1.56, "O7": -0.97, "O8": -1.27, "O9": -1.51, "O10": -1.54}, "mean_basin_volumes_Å3": {"Mg": 5.2, "Mo": 11.0, "P": 2.8, "O": 15.4}}, "ground_state": {"method": "r²SCAN+U", "program": "our DFT code", "energy_above_hull_meV_per_atom": 38, "magnetic_order": "antiferromagnetic"}, "notes_on_the_results": {"notes": ["The remaining notes are on the crystal's structure and ground state.", "Started from a learned potential's guess instead, DFT relaxes the crystal into another form, with space group P1 and 12.37 Å³ per atom, which is 6 meV per atom lower, and which the energy above the hull doesn't count."]}, "run_times": {"this_property": ["Our DFT code, r²SCAN+U single point with Bader charges (30 atoms, 120 k-points, spin-polarised): 94 s on 16 vCPUs (AMD EPYC)."]}}